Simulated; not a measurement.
{"formula": "Al11O15N", "space_group": "P1", "property": "point defect", "of": {"defect": "Yb on Al's site", "site": ["Al", "1a", 0.5196, 0.236, 0.8568]}, "method": {"name": "r²SCAN supercell at one k-point, searched from several starting structures in PBEsol, corrected for its size, and set against HSE06's band edges", "program": "VASP 6.6.1, with our DFT code for the band edges and the permittivity, and pydefect 0.10.1 for the correction", "known_error": "Levels of a 4f shell weren't checked against measurement, but in r²SCAN Eu's lay 1.1 and 2.9 eV nearer the valence band, in two crystals, than an empirical model of spectra puts them; formation energies were 0.5 eV off for Schottky and Frenkel pairs, nearly all in halides, and a like calculation of neutral oxygen vacancies was 0.8 eV off."}, "notes": ["But for a few atoms, the crystal's cell is nearly 2 copies of a smaller one. The smaller cell's bands and phonon branches are folded into this one's zone, so a gap may be direct, or a state or mode lie at Γ, only by that folding.", "Only the nearest neighbours are listed, so longer bonds may be left out.", "The remaining notes are on the crystal's structure and ground state.", "The gap in r²SCAN is typically 20 to 30% too narrow, by our tests."], "caution": "Some of these results are doubtful; see the notes after them.", "structure": {"cell": {"a": 5.58, "b": 5.642, "c": 7.872, "alpha": 89.85, "beta": 88.84, "gamma": 89.77}, "sites": [["Al", "1a", 0, 0, 0], ["Al", "1a", 0.0009, 0.4875, 0.0002], ["Al", "1a", 0.0145, 0.2455, 0.6168], ["Al", "1a", 0.0311, 0.7396, 0.3555], ["Al", "1a", 0.2668, 0.2421, 0.2382], ["Al", "1a", 0.2721, 0.7498, 0.7372], ["Al", "1a", 0.5007, 0.745, 0.1191], ["Al", "1a", 0.5196, 0.236, 0.8568], ["Al", "1a", 0.5343, 0.002, 0.4844], ["Al", "1a", 0.5328, 0.4884, 0.4743], ["Al", "1a", 0.7596, 0.7499, 0.738], ["O", "1a", 0.0163, 0.9745, 0.7453], ["O", "1a", 0.0171, 0.5157, 0.7461], ["O", "1a", 0.035, 0.4869, 0.2278], ["O", "1a", 0.0365, 0.9951, 0.2283], ["O", "1a", 0.242, 0.7405, 0.978], ["O", "1a", 0.2484, 0.2436, 0.9927], ["O", "1a", 0.2812, 0.2465, 0.4818], ["O", "1a", 0.283, 0.7342, 0.4968], ["O", "1a", 0.497, 0.4889, 0.245], ["O", "1a", 0.4975, 0.9958, 0.2508], ["O", "1a", 0.5161, 0.5079, 0.7297], ["O", "1a", 0.7531, 0.2488, 0.4987], ["O", "1a", 0.7619, 0.7383, 0.4896], ["O", "1a", 0.7754, 0.7425, 0.9853], ["O", "1a", 0.7877, 0.2458, 0.972], ["N", "1a", 0.5149, 0.9737, 0.727]], "relaxed_in": "r²SCAN", "starting_structure": "a calculated one from the Materials Project"}, "values": {"stable_charges": null, "transition_levels": null, "formation_energy_with_fermi_level_at_valence_band_top_eV": null, "formation_energy_with_fermi_level_in_mid_gap_eV": null}, "ground_state": {"method": "r²SCAN", "program": "our DFT code", "energy_above_hull_meV_per_atom": 53, "magnetic_order": "none"}, "notes_on_the_results": {"notes": ["Charges from +1 to −1 were calculated, in a supercell of 108 atoms whose images lie 11.1 Å apart. There, at one mean-value k-point, away from Γ, VASP relaxed ten defect structures with PBEsol, and then, with r²SCAN, the best at each charge that the defect held. A relaxation stops, often at its first step in the second functional, once it is predicted to gain under 4 meV more in the first or 8 meV in the second, and that gain is counted. One that runs out of steps may have up to 50 meV left. The size correction (after Kumagai and Oba) uses a static permittivity of 8.5 to 9.1 by axis. Of two sites it is on the one that is lowest at a charge of −1, by 1.30 eV in PBEsol. Its other charges were started only there, and on another site its levels may differ. Of the eleven sites that Al has, only three were calculated.", "The band edges are HSE06's, by our DFT code, 6.0 eV apart. Aligned by the mean electrostatic potential, HSE06's valence-band top lies 0.82 eV below r²SCAN's, and its conduction-band bottom 0.07 eV above r²SCAN's, whose gap is 5.06 eV with the supercell's settings. Unless it is said below, a deep level stays put while those edges move, so its depth changes by that edge's shift.", "The defect's levels aren't settled, since at a charge of +1 and 0 a run didn't finish or didn't settle.", "The study goes on without counting those runs of the defect, so none of the numbers below is settled. That leaves no calculated state at a charge of +1, though one there may be stable. It may lie far lower, so any formation energy below may be far too high, and any charge beyond those that were calculated is a guess. As the Fermi level rises through the gap, the defect's charge goes from 0 to −1. (0/−1) lies 5.81 eV above the valence-band top and 0.15 eV below the conduction-band bottom: its hole traps itself on a single Yb (one with 1 N and 3 O neighbours). That comes from the closed shell's own orbital, counted from the band edge, which avoids the self-interaction that spreads such a carrier. This level moves with that edge, so HSE06's shift is no part of its depth.", "At a charge of −1, it has 3 O at 2.04 to 2.10 Å and 1 N at 2.09 Å, where Al had 3 O at 1.77 to 1.84 Å and 1 N at 1.80 Å. At a charge of 0 the defect has the trapped hole. 100% of its orbital is on one Yb. The Yb's 3 bonds to O, of 2.04 to 2.10 Å, shorten by 0.01 Å, and its bond to N, of 2.09 Å, hardly changes.", "Formation energy, not settled: 1.21 eV with the Fermi level in mid-gap (1.21 eV at the valence-band top and 1.07 eV at the conduction-band bottom), under the conditions of growth that favour the defect most, with chemical potentials, counted from the elements at 0 K, of −2.31 eV for Yb and −1.57 eV for Al, in equilibrium with solid Al₂O₃ from the Materials Project and solid Yb₃Al₅O₁₂ from the Materials Project. These energies put the crystal 53 meV per atom above its competing phases of other formulas, so it is taken as level with them, which narrows the chemical potentials' range or fixes them.", "At a charge of +1, 0 and −1 at least one starting structure didn't settle, or rearranged the whole cell, and is left out. It didn't settle on every site, so a lower one may have been missed. Where Yb has a partly filled d or f shell, its levels are less sure, since r²SCAN misplaces such a shell. Spin–orbit coupling is left out, though it is strong in the f shell of Yb."]}, "run_times": {"this_property": ["Our DFT code, r²SCAN single point (27 atoms, 36 k-points): 31 s on 4 vCPUs (Intel Xeon Platinum 8375C).", "Our DFT code, HSE06 single point with band energies (27 atoms, 24 k-points, bands at 1 k-point): 1.7 min on 16 vCPUs (AMD EPYC).", "Our DFT code, r²SCAN single point with band energies (27 atoms, 72 k-points, bands at 4 k-points): 13 s on 16 vCPUs (AMD EPYC).", "Our DFT code, r²SCAN DFPT Γ-point phonons, permittivity and Born charges with their ground state (27 atoms, 36 k-points, further k-points of its own for the field's response): 62 s on 16 vCPUs (AMD EPYC).", "pydefect, finite-size charge corrections, 12 runs: 2 to 4 s each on 4 vCPUs, summing to 29 s.", "Its runs, timed or not, include those on the perfect crystal, and any on an element, but not those behind its hull of competing phases."]}}